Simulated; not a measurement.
{"formula": "ZnMnGeO4", "space_group": "Pnma", "property": "relaxed structure and formation energy", "method": {"name": "r²SCAN+U (U = 1.7 eV on Mn)", "program": "dft", "known_error": "On oxides and halides with a U in our tests, it missed measured formation enthalpies by 0.03 eV per atom and volumes by 1% on average. Its competing phases and elements may have used one too. Put on one zero, their energies agreed within 0.13 meV per atom in nine of ten, but about one magnetic run in fifty ended in another state."}, "notes": ["A learned potential took the relaxation's first steps, and DFT finished it. No distortion of lower symmetry was looked for, except any that an order of spins or orbitals brings, so the crystal may be unstable against one.", "The hull is built from a list of measured and predicted phases of these elements, in the same method. Most of those were relaxed by a learned potential and then loosely by DFT, which in a few left the potential's cell as it was.", "The energies of the metals with a U, and of O₂, F₂ and Cl₂, each have a shift that is fitted to measured formation enthalpies.", "A label such as O1 counts that element's sites, in the structure's order.", "The formation energy is relative to hcp Zn, Mn's fitted energy, diamond Ge and O₂'s fitted energy.", "Our list of phases has no other structure of this formula, so none was compared.", "In our tests on oxides of divalent Mn or Ni, the gap in r²SCAN with a U was mostly too narrow, by up to 1.8 eV.", "r²SCAN+U can choose the wrong magnetic order, or give one to a crystal that really has none."], "structure": {"cell": {"a": 10.696, "b": 6.187, "c": 4.971}, "sites": [["Zn", "4a", 0, 0, 0], ["Mn", "4c", 0.2231, 0.25, 0.489], ["Ge", "4c", 0.4094, 0.25, 0.9307], ["O", "4c", 0.0577, 0.25, 0.7363], ["O", "4c", 0.4115, 0.25, 0.2805], ["O", "8d", 0.1596, 0.5255, 0.2686]], "relaxed_in": "r²SCAN+U (U = 1.7 eV on Mn)", "before_relaxation": {"source": "a calculated one from the Materials Project", "space_group": "Pnma", "cell": {"a": 10.874, "b": 6.279, "c": 5.026}, "sites": [["Zn", "4a", 0, 0, 0], ["Mn", "4c", 0.2218, 0.25, 0.4908], ["Ge", "4c", 0.4064, 0.25, 0.9328], ["O", "4c", 0.0549, 0.25, 0.7322], ["O", "4c", 0.4098, 0.25, 0.2844], ["O", "8d", 0.1626, 0.5268, 0.2705]]}}, "values": {"formation_energy_eV_per_atom": -1.9, "energy_above_hull_meV_per_atom": 23, "band_gap_eV": 1.77, "gap_is_direct": false, "least_direct_gap_eV": 1.85, "density_g_per_cm3": 5.19, "volume_Å3_per_atom": 11.75, "magnetic_order": "antiferromagnetic", "kind_of_order_is_decided_in_this_method": true, "net_moment_μB_per_formula_unit": 0.0, "dimensions_of_bonding": 3, "is_polar": false, "nearest_neighbours_Å": {"Ge–O": 1.74, "Zn–O": 2.12, "Mn–O": 2.14}, "neighbours": {"Zn": "6 O (4 at 2.12 and 2 at 2.17 Å) [ZnO₆ octahedron, angles 78 to 102°]", "Mn": "6 O at 2.14 to 2.33 Å [MnO₆ octahedron, angles 73 to 106°]", "Ge": "4 O (1 at 1.74, 2 at 1.77 and 1 at 1.79 Å) [GeO₄ tetrahedron, angles 99 to 117°]", "O1": "1 Ge at 1.79 Å, 2 Zn at 2.12 Å and 1 Mn at 2.15 Å", "O2": "1 Ge at 1.74 Å, 2 Zn at 2.12 Å and 1 Mn at 2.27 Å", "O3": "1 Ge at 1.77 Å, 2 Mn at 2.14 and 2.33 Å and 1 Zn at 2.17 Å"}, "shortest_distances_of_other_pairs_Å": {"Zn–Ge": 2.81, "Mn–Ge": 2.97, "Zn–Zn": 3.09, "Zn–Mn": 3.34, "Ge–Ge": 3.72}, "lowest_mixture_of_other_formulas": [{"formula": "Mn2GeO4", "space_group": "Imma", "share_of_atoms": 0.5, "formation_energy_eV_per_atom": -2.009, "structure_is_from": "the Materials Project"}, {"formula": "Zn2GeO4", "space_group": "P4_122", "share_of_atoms": 0.5, "formation_energy_eV_per_atom": -1.838, "structure_is_from": "Alexandria"}], "energy_above_that_mixture_meV_per_atom": 23}, "notes_on_the_results": {"notes": ["Through its 6 O, Zn shares edges with 2 Zn, 2 Mn and 2 Ge, and corners with 4 Mn and 2 Ge. Through its 6 O, Mn shares edges with 2 Zn and 1 Ge, and corners with 4 Zn, 4 Mn (Mn–O–Mn 128°) and 4 Ge. Through its 4 O, Ge shares edges with 2 Zn and 1 Mn, and corners with 2 Zn and 4 Mn.", "The Zn₂GeO₄ in the mixture lies 8 meV per atom below a measured form, which is in space group R-3 (COD 9014631).", "The relaxed crystal is itself among the listed phases, one from the Materials Project, and the Materials Project or the COD lists a sample in its space group.", "Occupations of the d shells' natural orbitals, out of 1 for each spin, with U = 1.7 eV on Mn: Mn, majority 1.00 × 3, 0.99 × 2 and minority 0.08 × 2, 0.03, 0.02 × 2.", "The band gap is indirect, from the zone-boundary point k = (0.5, 0.5, 0) to Γ. The least direct gap lies at Γ. Here k is in the reciprocal axes of the conventional cell."]}, "run_times": {"relaxation_and_ground_state": ["The learned potential PET-OMat, first guess at the structure, which DFT may not use (28 atoms): 7 s on 4 vCPUs (AMD EPYC).", "r²SCAN+U single point, 6 runs (28 atoms, spin-polarised): from 17 s (36 k-points, light settings) to 78 s (120 k-points) on 4 vCPUs, summing to 3.5 min.", "r²SCAN+U single point, 12 runs (spin-polarised): from 7 s (28 atoms, 36 k-points, light settings) to 23 s (28 atoms, 120 k-points) on 16 vCPUs (AMD EPYC), summing to 2.6 min.", "r²SCAN+U relaxation (28 atoms, 36 k-points, spin-polarised, 5 steps): 40 s on 4 vCPUs (AMD EPYC 9R45).", "r²SCAN+U single point with band energies, 2 runs (28 atoms, 120 k-points, spin-polarised): 2.1 min (bands at 15 k-points) and 2.6 min (bands at 68 k-points) on 4 vCPUs.", "Together these used 77 vCPU-minutes."]}}